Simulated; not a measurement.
{"series": "Responses to fields and strains: Zn0.67Mg0.33O with n Se on anion sites, in a cell of 48 formula units, stress-free", "what_changes": "the number n", "about": "These values are gathered from the members' own records, and the series may have further members that aren't given here. A pair of members is compared in the methods that have both. The methods disagree on it if two put it in opposite orders, each by more than any stated margin, and it's otherwise too close to tell if one is within that margin. Signs are counted likewise. A percentage is null where the mean size is within the margin. Agreement between methods doesn't show that they're right.", "quantities": [{"quantity": "the wurtzite phase's static permittivity along c", "methods_and_checks": ["DFT, for one domain at 0 K, from structures that the learned potential PET-MAD proposed. Each functional has its own relaxations. Against measurements, the static permittivity of stress-free cells in r²SCAN+rVV10 had errors of +12 to +18% (2 values) in ZnO and its alloys."], "members": [{"member": "n = 0 (Zn32Mg16O48)", "r²SCAN+rVV10": 8.22, "r²SCAN": 8.32, "PBEsol": 9.02, "LDA": 8.49, "HSE06": 8.06}, {"member": "n = 1 (Zn32Mg16O47Se)", "r²SCAN+rVV10": 8.49, "r²SCAN": 8.58, "PBEsol": 9.31, "LDA": 8.79, "HSE06": 8.3}, {"member": "n = 2 (Zn32Mg16O46Se2)", "r²SCAN+rVV10": 8.77, "r²SCAN": 8.85, "PBEsol": 9.61, "LDA": 9.09, "HSE06": 8.56}, {"member": "n = 4 (Zn32Mg16O44Se4)", "r²SCAN+rVV10": 9.15, "r²SCAN": 9.24, "PBEsol": 10.09, "LDA": 9.57, "HSE06": 8.97}], "agreement": {"margin": 0.05, "all methods": {"on_each_member's_sign": {"agree": 4, "disagree": 0}, "on_each_pair's_order": {"agree": 6, "disagree": 0}}, "r²SCAN against r²SCAN+rVV10": {"on_each_member's_sign": {"agree": 4, "disagree": 0}, "on_each_pair's_order": {"agree": 6, "disagree": 0}, "mean_difference": 0.09, "mean_absolute_difference_as_percent_of_the_mean_size": 1.0, "mean_absolute_difference_in_changes_between_members_as_percent_of_their_mean_size": 2.0}, "PBEsol against r²SCAN+rVV10": {"on_each_member's_sign": {"agree": 4, "disagree": 0}, "on_each_pair's_order": {"agree": 6, "disagree": 0}, "mean_difference": 0.85, "mean_absolute_difference_as_percent_of_the_mean_size": 9.8, "mean_absolute_difference_in_changes_between_members_as_percent_of_their_mean_size": 14.3}, "LDA against r²SCAN+rVV10": {"on_each_member's_sign": {"agree": 4, "disagree": 0}, "on_each_pair's_order": {"agree": 6, "disagree": 0}, "mean_difference": 0.327, "mean_absolute_difference_as_percent_of_the_mean_size": 3.8, "mean_absolute_difference_in_changes_between_members_as_percent_of_their_mean_size": 15.3}, "HSE06 against r²SCAN+rVV10": {"on_each_member's_sign": {"agree": 4, "disagree": 0}, "on_each_pair's_order": {"agree": 6, "disagree": 0}, "mean_difference": -0.185, "mean_absolute_difference_as_percent_of_the_mean_size": 2.1, "mean_absolute_difference_in_changes_between_members_as_percent_of_their_mean_size": 5.2}}}, {"quantity": "the wurtzite phase's e33, in C/m²", "methods_and_checks": ["DFT, for one domain at 0 K, from structures that the learned potential PET-MAD proposed. Each functional has its own relaxations. Against measurements, the constants e of stress-free cells in r²SCAN+rVV10 had errors of +9 to +43% (3 values) in ZnO and its alloys."], "members": [{"member": "n = 0 (Zn32Mg16O48)", "r²SCAN+rVV10": 1.45, "r²SCAN": 1.39, "PBEsol": 1.38, "LDA": 1.45, "HSE06": 1.31}, {"member": "n = 1 (Zn32Mg16O47Se)", "r²SCAN+rVV10": 1.48, "r²SCAN": 1.42, "PBEsol": 1.41, "LDA": 1.49, "HSE06": 1.33}, {"member": "n = 2 (Zn32Mg16O46Se2)", "r²SCAN+rVV10": 1.5, "r²SCAN": 1.42, "PBEsol": 1.42, "LDA": 1.5, "HSE06": 1.34}, {"member": "n = 4 (Zn32Mg16O44Se4)", "r²SCAN+rVV10": 1.38, "r²SCAN": 1.32, "PBEsol": 1.34, "LDA": 1.41, "HSE06": 1.25}], "agreement": {"margin": 0.015, "all methods": {"on_each_member's_sign": {"agree": 4, "disagree": 0}, "on_each_pair's_order": {"agree": 5, "disagree": 0, "too_close_to_tell": 1}}, "r²SCAN against r²SCAN+rVV10": {"on_each_member's_sign": {"agree": 4, "disagree": 0}, "on_each_pair's_order": {"agree": 5, "disagree": 0, "too_close_to_tell": 1}, "mean_difference": -0.065, "mean_absolute_difference_as_percent_of_the_mean_size": 4.5, "mean_absolute_difference_in_changes_between_members_as_percent_of_their_mean_size": 15.4}, "PBEsol against r²SCAN+rVV10": {"on_each_member's_sign": {"agree": 4, "disagree": 0}, "on_each_pair's_order": {"agree": 5, "disagree": 0, "too_close_to_tell": 1}, "mean_difference": -0.065, "mean_absolute_difference_as_percent_of_the_mean_size": 4.5, "mean_absolute_difference_in_changes_between_members_as_percent_of_their_mean_size": 30.8}, "LDA against r²SCAN+rVV10": {"on_each_member's_sign": {"agree": 4, "disagree": 0}, "on_each_pair's_order": {"agree": 5, "disagree": 0, "too_close_to_tell": 1}, "mean_difference": 0.01, "mean_absolute_difference_as_percent_of_the_mean_size": 0.7, "mean_absolute_difference_in_changes_between_members_as_percent_of_their_mean_size": 25.6}, "HSE06 against r²SCAN+rVV10": {"on_each_member's_sign": {"agree": 4, "disagree": 0}, "on_each_pair's_order": {"agree": 5, "disagree": 0, "too_close_to_tell": 1}, "mean_difference": -0.145, "mean_absolute_difference_as_percent_of_the_mean_size": 10.0, "mean_absolute_difference_in_changes_between_members_as_percent_of_their_mean_size": 25.6}}}, {"quantity": "the wurtzite phase's d33 with its plane clamped, in pm/V", "methods_and_checks": ["DFT, for one domain at 0 K, from structures that the learned potential PET-MAD proposed. Each functional has its own relaxations. Against measurements, the constants d of stress-free cells in r²SCAN+rVV10 had errors of +71 to +122% (2 values) in ZnO and its alloys."], "members": [{"member": "n = 0 (Zn32Mg16O48)", "r²SCAN+rVV10": 7.35, "r²SCAN": 7.04, "PBEsol": 7.26, "LDA": 7.02, "HSE06": 6.65}, {"member": "n = 1 (Zn32Mg16O47Se)", "r²SCAN+rVV10": 7.78, "r²SCAN": 7.41, "PBEsol": 7.68, "LDA": 7.46, "HSE06": 6.94}, {"member": "n = 2 (Zn32Mg16O46Se2)", "r²SCAN+rVV10": 8.05, "r²SCAN": 7.64, "PBEsol": 7.96, "LDA": 7.75, "HSE06": 7.14}, {"member": "n = 4 (Zn32Mg16O44Se4)", "r²SCAN+rVV10": 7.25, "r²SCAN": 6.97, "PBEsol": 7.41, "LDA": 7.2, "HSE06": 6.59}], "agreement": {"margin": 0.05, "all methods": {"on_each_member's_sign": {"agree": 4, "disagree": 0}, "on_each_pair's_order": {"agree": 5, "disagree": 1}}, "r²SCAN against r²SCAN+rVV10": {"on_each_member's_sign": {"agree": 4, "disagree": 0}, "on_each_pair's_order": {"agree": 6, "disagree": 0}, "mean_difference": -0.343, "mean_absolute_difference_as_percent_of_the_mean_size": 4.5, "mean_absolute_difference_in_changes_between_members_as_percent_of_their_mean_size": 15.9}, "PBEsol against r²SCAN+rVV10": {"on_each_member's_sign": {"agree": 4, "disagree": 0}, "on_each_pair's_order": {"agree": 5, "disagree": 1}, "mean_difference": -0.03, "mean_absolute_difference_as_percent_of_the_mean_size": 1.4, "mean_absolute_difference_in_changes_between_members_as_percent_of_their_mean_size": 27.6}, "LDA against r²SCAN+rVV10": {"on_each_member's_sign": {"agree": 4, "disagree": 0}, "on_each_pair's_order": {"agree": 5, "disagree": 1}, "mean_difference": -0.25, "mean_absolute_difference_as_percent_of_the_mean_size": 3.3, "mean_absolute_difference_in_changes_between_members_as_percent_of_their_mean_size": 30.4}, "HSE06 against r²SCAN+rVV10": {"on_each_member's_sign": {"agree": 4, "disagree": 0}, "on_each_pair's_order": {"agree": 6, "disagree": 0}, "mean_difference": -0.778, "mean_absolute_difference_as_percent_of_the_mean_size": 10.2, "mean_absolute_difference_in_changes_between_members_as_percent_of_their_mean_size": 31.4}}}, {"quantity": "the wurtzite phase's thickness coupling kt², in %", "methods_and_checks": ["DFT, for one domain at 0 K, from structures that the learned potential PET-MAD proposed. Each functional has its own relaxations. This quantity wasn't checked against measurements in ZnO."], "members": [{"member": "n = 0 (Zn32Mg16O48)", "r²SCAN+rVV10": 12.8, "r²SCAN": 11.7, "PBEsol": 11.2, "LDA": 11.9, "HSE06": 10.9}, {"member": "n = 1 (Zn32Mg16O47Se)", "r²SCAN+rVV10": 13.3, "r²SCAN": 12.1, "PBEsol": 11.6, "LDA": 12.5, "HSE06": 11.2}, {"member": "n = 2 (Zn32Mg16O46Se2)", "r²SCAN+rVV10": 13.4, "r²SCAN": 12.2, "PBEsol": 11.8, "LDA": 12.6, "HSE06": 11.2}, {"member": "n = 4 (Zn32Mg16O44Se4)", "r²SCAN+rVV10": 11.0, "r²SCAN": 10.1, "PBEsol": 10.0, "LDA": 10.7, "HSE06": 9.4}], "agreement": {"margin": 0.15, "all methods": {"on_each_member's_sign": {"agree": 4, "disagree": 0}, "on_each_pair's_order": {"agree": 5, "disagree": 0, "too_close_to_tell": 1}}, "r²SCAN against r²SCAN+rVV10": {"on_each_member's_sign": {"agree": 4, "disagree": 0}, "on_each_pair's_order": {"agree": 5, "disagree": 0, "too_close_to_tell": 1}, "mean_difference": -1.1, "mean_absolute_difference_as_percent_of_the_mean_size": 8.7, "mean_absolute_difference_in_changes_between_members_as_percent_of_their_mean_size": 13.0}, "PBEsol against r²SCAN+rVV10": {"on_each_member's_sign": {"agree": 4, "disagree": 0}, "on_each_pair's_order": {"agree": 5, "disagree": 0, "too_close_to_tell": 1}, "mean_difference": -1.48, "mean_absolute_difference_as_percent_of_the_mean_size": 11.7, "mean_absolute_difference_in_changes_between_members_as_percent_of_their_mean_size": 27.3}, "LDA against r²SCAN+rVV10": {"on_each_member's_sign": {"agree": 4, "disagree": 0}, "on_each_pair's_order": {"agree": 5, "disagree": 0, "too_close_to_tell": 1}, "mean_difference": -0.7, "mean_absolute_difference_as_percent_of_the_mean_size": 5.5, "mean_absolute_difference_in_changes_between_members_as_percent_of_their_mean_size": 23.4}, "HSE06 against r²SCAN+rVV10": {"on_each_member's_sign": {"agree": 4, "disagree": 0}, "on_each_pair's_order": {"agree": 5, "disagree": 0, "too_close_to_tell": 1}, "mean_difference": -1.95, "mean_absolute_difference_as_percent_of_the_mean_size": 15.4, "mean_absolute_difference_in_changes_between_members_as_percent_of_their_mean_size": 26.0}}}, {"quantity": "the wurtzite phase's C33, in GPa", "methods_and_checks": ["DFT, for one domain at 0 K, from structures that the learned potential PET-MAD proposed. Each functional has its own relaxations. Against measurements, the stiffness of stress-free cells in r²SCAN+rVV10 had errors of −19 to +14% (5 values) in ZnO and its alloys."], "members": [{"member": "n = 0 (Zn32Mg16O48)", "r²SCAN+rVV10": 197.0, "r²SCAN": 197.0, "PBEsol": 190.0, "LDA": 206.0, "HSE06": 198.0}, {"member": "n = 1 (Zn32Mg16O47Se)", "r²SCAN+rVV10": 191.0, "r²SCAN": 191.0, "PBEsol": 184.0, "LDA": 200.0, "HSE06": 192.0}, {"member": "n = 2 (Zn32Mg16O46Se2)", "r²SCAN+rVV10": 186.0, "r²SCAN": 186.0, "PBEsol": 179.0, "LDA": 194.0, "HSE06": 188.0}, {"member": "n = 4 (Zn32Mg16O44Se4)", "r²SCAN+rVV10": 190.0, "r²SCAN": 189.0, "PBEsol": 181.0, "LDA": 196.0, "HSE06": 189.0}], "agreement": {"margin": 1.5, "all methods": {"on_each_member's_sign": {"agree": 4, "disagree": 0}, "on_each_pair's_order": {"agree": 4, "disagree": 0, "too_close_to_tell": 2}}, "r²SCAN against r²SCAN+rVV10": {"on_each_member's_sign": {"agree": 4, "disagree": 0}, "on_each_pair's_order": {"agree": 5, "disagree": 0, "too_close_to_tell": 1}, "mean_difference": -0.25, "mean_absolute_difference_as_percent_of_the_mean_size": 0.1, "mean_absolute_difference_in_changes_between_members_as_percent_of_their_mean_size": 8.8}, "PBEsol against r²SCAN+rVV10": {"on_each_member's_sign": {"agree": 4, "disagree": 0}, "on_each_pair's_order": {"agree": 5, "disagree": 0, "too_close_to_tell": 1}, "mean_difference": -7.5, "mean_absolute_difference_as_percent_of_the_mean_size": 3.9, "mean_absolute_difference_in_changes_between_members_as_percent_of_their_mean_size": 17.6}, "LDA against r²SCAN+rVV10": {"on_each_member's_sign": {"agree": 4, "disagree": 0}, "on_each_pair's_order": {"agree": 5, "disagree": 0, "too_close_to_tell": 1}, "mean_difference": 8.0, "mean_absolute_difference_as_percent_of_the_mean_size": 4.2, "mean_absolute_difference_in_changes_between_members_as_percent_of_their_mean_size": 29.4}, "HSE06 against r²SCAN+rVV10": {"on_each_member's_sign": {"agree": 4, "disagree": 0}, "on_each_pair's_order": {"agree": 4, "disagree": 0, "too_close_to_tell": 2}, "mean_difference": 0.75, "mean_absolute_difference_as_percent_of_the_mean_size": 0.7, "mean_absolute_difference_in_changes_between_members_as_percent_of_their_mean_size": 26.5}}}]}